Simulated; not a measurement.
{"formula": "Y3Mg4S8", "space_group": "C2/m", "property": "Bader charges", "method": {"name": "r²SCAN, with Bader's analysis of the density", "program": "our DFT code", "known_error": "In our tests on over 100 crystals, our DFT code's and VASP's mean charges of an element differed by 0.01 e in the median, and by about 0.3 e at most, in perchlorates, where our DFT code's match a calculation with all the electrons."}, "notes": ["Sites are numbered by element in the order of the structure's list, and are given only where an element's atoms differ by 0.05 e or more.", "A Bader charge is not an oxidation state: in a salt it's usually smaller, and in an alloy it also counts how the atoms share the space.", "Our own script averages the atoms' charges, and gives any maximum of the density on a bond between two like atoms of a non-metal or metalloid to those atoms.", "Electrons between the atoms, as in an electride, count as an atom's unless the density has a maximum there."], "values": {"mean_charges_e": {"Y": 1.93, "Mg": 1.71, "S": -1.58}, "charges_of_unlike_sites_e": {"S1": -1.63, "S2": -1.55, "S3": -1.53, "S4": -1.6}, "mean_basin_volumes_Å3": {"Y": 14.3, "Mg": 5.9, "S": 30.7}}, "structure": {"cell": {"a": 10.739, "b": 10.754, "c": 7.591, "beta": 134.6}, "sites": [["Y", "2a", 0, 0, 0], ["Y", "4f", 0.25, 0.25, 0.5], ["Mg", "2b", 0, 0.5, 0], ["Mg", "2d", 0, 0.5, 0.5], ["Mg", "4e", 0.25, 0.25, 0], ["S", "4g", 0, 0.2558, 0], ["S", "4h", 0, 0.2575, 0.5], ["S", "4i", 0.2593, 0, 0.5101], ["S", "4i", 0.2655, 0, 0.021]], "relaxed_in": "r²SCAN", "starting_structure": "a calculated one from the Alexandria database"}, "ground_state": {"method": "r²SCAN", "program": "our DFT code", "energy_above_hull_meV_per_atom": 73, "magnetic_order": "none"}, "run_times": {"this_property": ["Our DFT code, r²SCAN single point with Bader charges (15 atoms, 300 k-points): 13 s on 16 vCPUs (AMD EPYC)."]}}